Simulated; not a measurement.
{"formula": "Cs3KCu2As2", "space_group": "Pm", "property": "effective masses", "method": {"name": "r²SCAN+rVV10 without spin–orbit coupling or phonons, as the bare bands' conductivity masses, averaged over each edge's carriers at 300 K", "program": "The DFT code and BoltzTraP2 26.3.1", "known_error": "In our tests against HSE06 with spin–orbit coupling, r²SCAN's mean masses were 8% off for the electrons of 12 semiconductors and 13% off for the holes of nine, which were mostly too light."}, "notes": ["A carrier's mass is the harmonic mean over directions.", "The distance to the next band is the least at one k-point, among the states within 0.1 eV of the edge.", "Coordinates of k are in the reciprocal axes of the conventional cell."], "caution": "The crystal's structure or ground state is in some doubt; see the notes after the results.", "values": {"electron_mass_mₑ": 0.43, "electron_masses_by_direction_mₑ": {"along b": 0.32, "at 15° from the normal to the bc plane": 0.48, "at 15° from c": 0.57}, "electron_density_of_states_mass_mₑ": 0.43, "effective_density_of_conduction_states_at_300_K_per_cm3": 7e+18, "conduction_bottom_at": "zone-boundary point k = (0, 0, 0.5)", "distance_to_the_next_conduction_band_eV": 0.57, "hole_mass_mₑ": 1.7, "hole_masses_by_direction_mₑ": {"at 19° from a": 1.2, "along b": 1.4, "at 19° from the normal to the ab plane": 4.2}, "hole_density_of_states_mass_mₑ": 1.7, "effective_density_of_valence_states_at_300_K_per_cm3": 5.7e+19, "valence_top_at": "Γ", "distance_to_the_next_valence_band_eV": 0.54}, "structure": {"cell": {"a": 6.254, "b": 6.167, "c": 7.125, "beta": 110.32}, "sites": [["Cs", "1a", 0, 0, 0], ["Cs", "1a", 0.3575, 0, 0.6806], ["Cs", "1b", 0.1023, 0.5, 0.3389], ["K", "1b", 0.7605, 0.5, 0.6531], ["Cu", "2c", 0.5516, 0.2432, 0.1785], ["As", "1a", 0.7583, 0, 0.4198], ["As", "1b", 0.3761, 0.5, 0.936]], "relaxed_in": "r²SCAN+rVV10", "starting_structure": "a calculated one from the Open Quantum Materials Database"}, "ground_state": {"method": "r²SCAN+rVV10", "program": "dft", "energy_above_hull_meV_per_atom": 13, "magnetic_order": "none"}, "notes_on_the_results": {"notes": ["The remaining notes are on the crystal's structure and ground state.", "The crystal's relaxation moved far from the starting structure.", "At its size, the gap in r²SCAN+rVV10 is typically 20 to 40% too narrow, by our tests, and can be under half the real one."]}, "run_times": {"this_property": ["r²SCAN+rVV10 single point with band energies, 6 runs (8 atoms, 36 k-points): from 14 s (bands at 113 k-points) to 34 s (bands at 320 k-points) on 16 vCPUs (Intel Xeon), summing to 2.3 min.", "BoltzTraP2, band interpolation and Boltzmann transport (8 atoms, 3 bands, 680 irreducible k-points): 26 s on 4 vCPUs (AMD EPYC).", "Together these used 38 vCPU-minutes."]}}